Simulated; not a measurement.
{"formula": "LiCoO2", "space_group": "R-3m", "property": "the optical frequencies, with the atoms that move in each", "method": {"name": "lattice dynamics at Γ, starting from the crystal as relaxed in revPBE+D3", "program": "our DFT code", "run_in": "revPBE+D3", "as_run": ["Our DFT code calculated the vibrations at Γ by perturbation theory in revPBE+D3, for the relaxed crystal."], "in_general": "The harmonic frequencies at the zone centre of the primitive cell are calculated in the ground state's own method and magnetic order, for a metal or an insulator. They leave out the longitudinal shift, anharmonicity and the rest of the zone, so they can't show that a crystal is stable. Against 15 or more crystals' measurements, r²SCAN's and HSE06's highest frequency was typically 2 or 3% off, more if soft. Our DFT code gives the force constants, or VASP the forces on displaced atoms, from which our own scripts take them. The scripts impose the crystal's symmetry and the acoustic sum rule, and find the modes."}, "notes": ["Our DFT code calculated the vibrations at Γ by perturbation theory in revPBE+D3, for the relaxed crystal."], "values": {"lowest_optical_vibration_at_Γ_in_cm⁻¹": 267, "highest_vibration_at_Γ_without_the_longitudinal_shift_in_cm⁻¹": 591}, "structure": {"cell": {"a": 2.823, "c": 13.741}, "sites": [["Li", "3a", 0, 0, 0], ["Co", "3b", 0, 0, 0.5], ["O", "6c", 0, 0, 0.2409]], "relaxed_in": "revPBE+D3", "starting_structure": "a measured one from the Crystallography Open Database"}, "notes_on_the_results": {"notes": ["Optical vibrations at Γ in cm⁻¹, each with the element that has the largest share of its kinetic energy: 267 (×2, 92% Li), 416 (82% Li), 467 (×2, 100% O), 529 (×2, 66% O), 533 (50% O), 591 (100% O). In a polar crystal these are the transverse frequencies.", "Each element's frequency in cm⁻¹, if one of its atoms moved in every primitive cell, all in step, with the other atoms held, as a root mean square over sites and directions: Li 320, Co 321 and O 471. That leaves out the forces between an atom and its own copies, the nearest 2.8 Å away, so an atom that moved alone could be far faster. The root mean square of all the frequencies at Γ, with the three acoustic ones as zero, is 403 cm⁻¹."]}, "run_times": {"this_calculation": ["Our DFT code, revPBE+D3 DFPT Γ-point phonons with their ground state (4 atoms, 864 k-points): 12 s on 4 vCPUs (Intel Xeon)."]}}